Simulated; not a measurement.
{"formula": "NaPO2F2", "space_group": "P-1", "property": "relaxed structure and formation energy", "method": {"name": "r²SCAN", "program": "dft", "known_error": "On oxides and halides in our tests, it missed measured formation enthalpies by 0.07 eV per atom and volumes by 1% on average. Its competing phases and elements may have used any of our builds. Put on one zero, their energies agreed within 0.13 meV per atom in nine of ten, but about one magnetic run in fifty ended in another state."}, "notes": ["The hull is built from a list of measured and predicted phases of these elements, in the same method. Most of those were relaxed by a learned potential and then loosely by DFT, which in a few left the potential's cell as it was.", "A label such as Na1 counts that element's sites, in the structure's order.", "The formation energy is relative to bcc Na, black P (measured enthalpies usually start from red P or else from white P, which lies higher), O₂ molecules and F₂ molecules.", "Our list of phases has no other structure of this formula, so none was compared.", "The gap in r²SCAN is typically 20 to 30% too narrow, by our tests."], "structure": {"cell": {"a": 6.683, "b": 6.873, "c": 8.262, "alpha": 112.14, "beta": 96.3, "gamma": 96.64}, "sites": [["Na", "2i", 0.0694, 0.4032, 0.3013], ["Na", "2i", 0.3181, 0.8931, 0.5951], ["P", "2i", 0.0879, 0.876, 0.2088], ["P", "2i", 0.3806, 0.435, 0.6783], ["O", "2i", 0.0316, 0.9483, 0.7454], ["O", "2i", 0.1119, 0.7475, 0.3158], ["O", "2i", 0.2469, 0.5478, 0.6017], ["O", "2i", 0.4129, 0.2174, 0.5738], ["F", "2i", 0.0067, 0.7201, 1.0106], ["F", "2i", 0.3187, 0.4472, 0.8575], ["F", "2i", 0.3042, 0.9598, 0.1802], ["F", "2i", 0.4066, 0.4135, 0.2427]], "relaxed_in": "r²SCAN", "before_relaxation": {"source": "a calculated one from the Open Quantum Materials Database", "space_group": "P-1", "cell": {"a": 6.465, "b": 6.719, "c": 7.824, "alpha": 112.67, "beta": 95.83, "gamma": 97.41}, "sites": [["Na", "2i", 0.0786, 0.4075, 0.31], ["Na", "2i", 0.3354, 0.9079, 0.623], ["P", "2i", 0.0958, 0.8756, 0.2055], ["P", "2i", 0.3839, 0.4429, 0.694], ["O", "2i", 0.0315, 0.9484, 0.7577], ["O", "2i", 0.1206, 0.7566, 0.3287], ["O", "2i", 0.2501, 0.5619, 0.6154], ["O", "2i", 0.4164, 0.2202, 0.5771], ["F", "2i", 0.0159, 0.7017, 0.9973], ["F", "2i", 0.3149, 0.4476, 0.8816], ["F", "2i", 0.3226, 0.96, 0.169], ["F", "2i", 0.3957, 0.3955, 0.2135]]}}, "values": {"formation_energy_eV_per_atom": -2.658, "energy_above_hull_meV_per_atom": 0, "cohesive_energy_eV_per_atom": 4.64, "band_gap_eV": 6.1, "gap_is_direct": true, "least_direct_gap_eV": 6.1, "density_g_per_cm3": 2.39, "volume_Å3_per_atom": 14.35, "magnetic_order": "none", "dimensions_of_bonding": 3, "is_polar": false, "nearest_neighbours_Å": {"P–O": 1.47, "P–F": 1.56, "Na–O": 2.3}, "neighbours": {"Na1": "4 O at 2.30 to 2.40 Å and 2 F at 2.35 and 2.36 Å [NaO₄F₂ octahedron, angles 81 to 105°]", "Na2": "5 O at 2.32 to 2.41 Å and 1 F at 2.79 Å [NaO₅F octahedron, uneven bonds, angles 70 to 114°]", "P1 and P2": "2 O at 1.47 to 1.49 Å and 2 F at 1.56 to 1.57 Å", "O1, O2 and O4": "1 P at 1.47 to 1.48 Å and 2 Na at 2.30 to 2.41 Å", "O3": "1 P at 1.49 Å and 3 Na (1 at 2.36, 1 at 2.39 and 1 at 2.40 Å)", "F1 and F4": "1 P at 1.57 Å and 1 Na at 2.35 to 2.36 Å", "F2": "1 P at 1.56 Å", "F3": "1 P at 1.57 Å and 1 Na at 2.79 Å"}, "shortest_distances_of_other_pairs_Å": {"Na–Na": 3.33}, "lowest_mixture_of_other_formulas": [{"formula": "NaPO3", "space_group": "P-1", "share_of_atoms": 0.556, "formation_energy_eV_per_atom": -2.407, "structure_is_from": "the Materials Project"}, {"formula": "NaPF6", "space_group": "R-3", "share_of_atoms": 0.444, "formation_energy_eV_per_atom": -2.96, "structure_is_by_analogy": true}], "energy_above_that_mixture_meV_per_atom": -5}, "notes_on_the_results": {"notes": ["DFT reaches this structure both by itself and after a learned potential has taken the relaxation's first steps. No distortion of lower symmetry was looked for, except any that an order of spins or orbitals brings, so the crystal may be unstable against one.", "Through its 4 O and 2 F, Na1 shares edges with 3 Na, and corners with 6 P. Through its 5 O and 1 F, Na2 shares edges with 3 Na, and corners with 6 P. Through its 2 O and 2 F, each P shares corners with 6 Na.", "The relaxed crystal is itself among the listed phases, one from OQMD.", "No moments survive from a start with parallel spins.", "The band gap is direct, at Γ."]}, "run_times": {"relaxation_and_ground_state": ["The learned potential PET-MAD, first guess at the structure, which DFT may not use (24 atoms): 13 s on 4 vCPUs (AMD EPYC).", "r²SCAN single point, 3 runs (24 atoms): from 6 s (36 k-points, spin-polarised) to 12 s (120 k-points) on 16 vCPUs (AMD EPYC), summing to 25 s.", "r²SCAN relaxation, 2 runs (24 atoms, 6 steps): 6 s (3×3×3 k-mesh) and 7 s (36 k-points) on 16 vCPUs (AMD EPYC).", "r²SCAN single point with band energies, 2 runs (24 atoms, 36 k-points): 9 s (bands at 30 k-points) and 10 s (bands at 116 k-points) on 16 vCPUs (AMD EPYC).", "Together these used 16 vCPU-minutes."]}}